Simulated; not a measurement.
{"formula": "BaCuScTe3", "space_group": "Cmcm", "property": "Seebeck coefficient against doping and temperature", "of": {"carriers": "holes"}, "method": {"name": "Boltzmann equation at a constant relaxation time, on r²SCAN's bands with spin–orbit coupling and without rVV10", "program": "The DFT code and BoltzTraP2 26.3.1", "known_error": "In our tests on 18 doped crystals with gaps under 1 eV in r²SCAN, it missed 76 measured coefficients by 24 μV/K in the median, and nine in ten by under 100. Our checks add no k-points between the lines that a note describes, so a value can occasionally be off by several times what they show, above all where many bands cross near an edge, as in a supercell."}, "notes": ["The undoped values hang on the gap, and the coefficient above all on the assumption that electrons and holes have the same relaxation time. At 300 K they hold only for a perfect crystal, since a real one's defects can outnumber so few carriers.", "Each mass is that of one parabolic band with as many holes and the same conductivity or Seebeck coefficient. Those are of the holes alone, and count the undoped crystal's own among them.", "The values without an axis are for grains of all orientations side by side.", "While one sign of carrier conducts, the coefficient depends on how the relaxation time changes with energy, and not on its length. The second set of values has scattering in proportion to the density of states, which in doped crystals missed measurements by more, nearly always falling short, and sometimes had the wrong sign.", "Doping only moves the Fermi level in the static crystal's bands, which is crude at 10²¹ per cm³. Phonon drag and polarons are left out, and whether the crystal can be so doped or so heated isn't calculated.", "The remaining notes are on the crystal's structure and ground state.", "r²SCAN+rVV10 puts Cu's and Ag's filled d levels too high, so such a compound's gap is typically 0.6 to 1.1 eV too narrow, and can close.", "With spin–orbit coupling a gap in r²SCAN+rVV10 is usually too narrow, so it needn't be nearer the real one than the gap without."], "caution": "Some of these results are doubtful; see the notes after them.", "values": {"net_doping_per_cm3": [1e+18, 1e+19, 1e+20, 1e+21], "seebeck_coefficient_microvolt_per_K": {"300 K": [347, 169, 67, 21], "600 K": [121, 245, 130, 42], "900 K": [52, 140, 176, 62]}, "seebeck_coefficient_with_scattering_by_density_of_states_microvolt_per_K": {"300 K": [291, 113, 12, 5], "600 K": [188, 179, 47, 7], "900 K": [108, 137, 83, 11]}, "seebeck_coefficient_by_axis_microvolt_per_K": {"a": {"300 K": [345, 166, 59, 25], "600 K": [71, 230, 120, 49], "900 K": [-17, 85, 167, 71]}, "b": {"300 K": [353, 177, 80, 19], "600 K": [89, 254, 142, 38], "900 K": [56, 146, 183, 56]}, "c": {"300 K": [350, 171, 71, 18], "600 K": [231, 263, 137, 37], "900 K": [182, 228, 184, 54]}}, "conductivity_over_relaxation_time_1e18_per_ohm_m_s": {"300 K": [0.087, 0.81, 5.8, 36], "600 K": [0.29, 0.73, 5.5, 35], "900 K": [1.1, 1.3, 5.2, 33]}, "conductivity_over_relaxation_time_by_axis_1e18_per_ohm_m_s": {"a": {"300 K": [0.14, 1.3, 8.4, 48], "600 K": [0.47, 1.1, 7.8, 47], "900 K": [1.8, 1.9, 7.1, 45]}, "b": {"300 K": [0.036, 0.34, 3.0, 18], "600 K": [0.14, 0.34, 2.9, 18], "900 K": [0.56, 0.64, 2.7, 17]}, "c": {"300 K": [0.088, 0.82, 6.2, 42], "600 K": [0.26, 0.75, 6.0, 40], "900 K": [0.92, 1.2, 5.6, 37]}}, "undoped_seebeck_coefficient_microvolt_per_K": {"300 K": 137, "600 K": 59, "900 K": 40}, "undoped_seebeck_coefficient_with_scattering_by_density_of_states_microvolt_per_K": {"300 K": 336, "600 K": 163, "900 K": 103}, "undoped_seebeck_coefficient_by_axis_microvolt_per_K": {"a": {"300 K": 88, "600 K": 5, "900 K": -29}, "b": {"300 K": 31, "600 K": 21, "900 K": 44}, "c": {"300 K": 294, "600 K": 190, "900 K": 174}}, "undoped_conductivity_over_relaxation_time_1e18_per_ohm_m_s": {"300 K": 0.0093, "600 K": 0.27, "900 K": 1.1}, "undoped_conductivity_over_relaxation_time_by_axis_1e18_per_ohm_m_s": {"a": {"300 K": 0.015, "600 K": 0.45, "900 K": 1.8}, "b": {"300 K": 0.0045, "600 K": 0.14, "900 K": 0.55}, "c": {"300 K": 0.0079, "600 K": 0.23, "900 K": 0.9}}, "undoped_carriers_of_each_sign_per_cm3": {"300 K": 6.9e+16, "600 K": 2.4e+18, "900 K": 1.1e+19}, "fermi_level_below_the_valence_band_top_eV": {"300 K": [-0.04, 0.03, 0.18, 0.5], "600 K": [-0.09, -0.02, 0.15, 0.49], "900 K": [-0.09, -0.06, 0.12, 0.47]}, "conductivity_mass_in_electron_masses": {"300 K": [0.33, 0.35, 0.48, 0.78], "600 K": [0.41, 0.42, 0.51, 0.81], "900 K": [0.49, 0.49, 0.55, 0.85]}, "seebeck_mass_in_electron_masses": {"300 K": [0.33, 0.34, 0.49, 0.71], "600 K": [0.4, 0.41, 0.54, 0.71], "900 K": [0.5, 0.51, 0.59, 0.71]}, "highest_power_factor_over_relaxation_time_1e10_W_per_m_K2_s": {"300 K": 3.2, "600 K": 11, "900 K": 19}, "doping_at_that_power_factor_per_cm3": {"300 K": 3e+20, "600 K": 3e+20, "900 K": 3e+20}, "seebeck_coefficient_at_that_power_factor_microvolt_per_K": {"300 K": 48, "600 K": 90, "900 K": 120}, "with_a_coefficient_of_at_least_100_microvolt_per_K": {"highest_power_factor_over_relaxation_time_1e10_W_per_m_K2_s": {"300 K": 2.4, "600 K": 11}, "doping_at_that_power_factor_per_cm3": {"300 K": 2e+19, "600 K": 2e+20}, "seebeck_coefficient_at_that_power_factor_microvolt_per_K": {"300 K": 128, "600 K": 101}}, "gap_of_these_bands_eV": 0.25}, "structure": {"cell": {"a": 4.317, "b": 14.662, "c": 10.981}, "sites": [["Ba", "4c", 0, 0.2485, 0.25], ["Cu", "4c", 0, 0.5344, 0.25], ["Sc", "4a", 0, 0, 0], ["Te", "4c", 0, 0.9328, 0.25], ["Te", "8f", 0, 0.3672, 0.5523]], "relaxed_in": "r²SCAN+rVV10", "starting_structure": "a calculated one, made by putting other elements into a structure from the Materials Project or the Crystallography Open Database and relaxing it with the learned potential PET-OMat"}, "ground_state": {"method": "r²SCAN+rVV10", "program": "dft", "energy_above_hull_meV_per_atom": 0, "magnetic_order": "none"}, "notes_on_the_results": {"notes": ["The undoped crystal's own electrons and holes change the coefficient by 10 μV/K or more up to 10¹⁹ per cm³ at 600 K and up to 10¹⁹ at 900 K, and the second set's often at heavier doping and lower temperature too. Those values hang on the gap, and on giving electrons and holes the same relaxation time. r²SCAN usually makes a gap too narrow. HSE06 gives these bands a gap of 0.60 eV.", "The bands have a gap of 0.25 eV, against a gap of 0.44 eV without spin–orbit coupling.", "Within 0.3 eV of their top, the valence bands have maxima at Γ (one valley) and at Γ (one valley, 0.18 eV lower).", "The sums count the calculated bands' states within 1.2 eV of the band edges, with BoltzTraP2's limit on the Fermi function's argument (fd._FD_XMAX) set to 60. For the second set, our script finds the mean squared velocity at each energy in bins of 0.005 meV, on up to eight randomly shifted k-meshes.", "BoltzTraP2 interpolated the bands from 194 k-points that symmetry leaves distinct, and misses further points near the edges by about 1 meV. The crystal's lattice planes lie up to 11.0 Å apart, so each k-point near a band edge was put on a line of 12 across the zone, at right angles to those planes. As a check, the sums were repeated with lines of half as many, and with a Fourier series that is smoother from one line to the next, and on a coarser mesh of the interpolated bands, each time with other random shifts. That changes the given tables of Seebeck coefficients and conductivities by 3% or less, with a coefficient's size taken as at least 86 μV/K and at most 500.", "The highest power factor is sought among the dopings of 10¹⁷ to 10²¹ per cm³ that give the coefficient the carriers' own sign, and leave the Fermi level within 0.5 eV of the gap. At 300 and 600 K its coefficient is under 100 μV/K in size, so the carriers' own conduction of heat would leave a poor thermoelectric."]}, "run_times": {"this_property": ["r²SCAN single point, 2 runs (12 atoms): 7 s (48 k-points) and 11 s (120 k-points) on 4 vCPUs (AMD EPYC).", "r²SCAN single point with band energies (12 atoms, 80 k-points, bands at 71 k-points): 17 s on 16 vCPUs (AMD EPYC).", "r²SCAN single point with band energies (12 atoms, 80 k-points, bands at 15 k-points): 10 s on 4 vCPUs (AMD EPYC).", "r²SCAN+SOC single point with band energies, 3 runs (12 atoms, 81 k-points): from 28 s (bands at 28 k-points) to 52 s (bands at 58 k-points) on 16 vCPUs, summing to 2.0 min.", "r²SCAN+SOC single point with band energies (12 atoms, 81 k-points, bands at 107 k-points): 3.5 min on 16 vCPUs (Intel Xeon).", "BoltzTraP2, band interpolation and Boltzmann transport, 4 runs (12 atoms, 10 bands): from 8 s to 22 s (both of those: 194 irreducible k-points) on 4 vCPUs (AMD EPYC), summing to 48 s.", "BoltzTraP2, band interpolation and search for valleys (12 atoms, 10 bands, 93 irreducible k-points): 2 s on 4 vCPUs (Intel Xeon).", "Together these used 98 vCPU-minutes."]}}